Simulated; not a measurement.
{"formula": "Mg2Pd21P6", "space_group": "Fm-3m", "property": "optical response and colour of a metal", "method": {"name": "r²SCAN", "program": "dft", "known_error": "In our tests on 21 metals, its reflectance near 633 nm missed the measured one by 4 percentage points in the median, but by 19 to 28 in copper, TiN and AuAl₂, and in an earlier test by 38 in VN."}, "notes": ["The spectrum is that of independent particles, without local fields or spin–orbit coupling. The free electrons' damping isn't calculated, but taken as 0.1 eV. The transitions between bands are smeared by 0.1 eV, and their lifetimes, which would smooth peaks and dips, are left out.", "A reflectance is a flat surface's at normal incidence, and the colour is that of its mirror reflection in daylight. They and ε are means over polarisations. The film is free-standing and has that mean ε, and the sunlight is AM1.5G. The sphere is far smaller than the wavelength, and a value for a range is a mean over photon energy.", "The lowest plasmon is taken as the first energy at which ε₁ rises through zero with an ε₂ under 2, or under 5 if that zero is sharp. The strongest peak of energy loss can lie far higher. Over 8 eV ε₁ often grazes zero, so the plasmon can be many eV wide, and another zero could have counted. Its energy hasn't been tested against measurement."], "structure": {"cell": {"a": 12.004}, "sites": [["Mg", "8c", 0.25, 0.25, 0.25], ["Pd", "4a", 0, 0, 0], ["Pd", "32f", 0.3829, 0.3829, 0.3829], ["Pd", "48h", 0, 0.1721, 0.1721], ["P", "24e", 0.2628, 0, 0]], "relaxed_in": "r²SCAN", "starting_structure": "a calculated one from the Alexandria database"}, "values": {"unscreened_plasma_energy_of_free_electrons_eV": 2.62, "lowest_plasmon_eV": 16.93, "interband_onset_eV": null, "reflectance_percent": {"450 nm": 44, "550 nm": 58, "633 nm": 60, "650 nm": 60}, "permittivity_at_633_nm": {"ε1": -6.0, "ε2": 19}, "interband_ε2": {"0.5 eV": 98, "0.75 eV": 39, "1 eV": 34, "1.25 eV": 45, "1.5 eV": 29, "2 eV": 18, "3 eV": 9.0, "5 eV": 6.0}, "plasmonic_quality_−ε1/ε2_at_633_nm": 0.32, "colour_CIELAB": {"L*": 80, "a*": -3, "b*": 12, "C*": 12}, "sunlight_absorbed_by_an_opaque_piece_percent": 41, "daylight_through_a_10_nm_film_percent": 28, "absorption_of_a_small_sphere_in_water_um2_per_um3": {"400 to 700 nm": 21, "700 to 1350 nm": 4.4}, "mean_interband_ε2_from_800_to_2500_nm": 43}, "ground_state": {"method": "r²SCAN", "program": "dft", "energy_above_hull_meV_per_atom": 2, "magnetic_order": "none"}, "notes_on_the_results": {"notes": ["The mean ε₁ first rises through zero at 0.24 eV, but with an ε₂ of 110 that is too damped to count as a plasmon. The lowest zero that is sharp, or has little loss, is the plasmon at 16.93 eV.", "Up to 8 eV, the mean ε₂ of the transitions between bands has local peaks of 105 at 0.4 eV and 46 at 1.2 eV. It is already over 1 at 0.3 eV, the lowest energy that is looked at, so no onset is given. A clear window, in which it stays under 1 just above the plasmon, is looked for only where the plasmon lies under 5 eV.", "The absorption of a small sphere of it in water has no strong, clear peak between 0.5 and 5 eV, but rises to 66 μm² per μm³ by 5 eV. The sphere's plasmon needs ε₁ near −3.5 and a small ε₂."]}, "run_times": {"this_property": ["r²SCAN single point with independent-particle optics (29 atoms, 5×5×5 k-mesh, 451 bands, k·p interpolation between the k-points): 4.3 min on 4 vCPUs (Intel Xeon)."]}}